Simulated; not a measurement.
{"material": "amorphous SiO₂/largely crystalline HfO₂ with an oxide layer of 75% Te and 25% La", "family": "dipole layers between amorphous silica and largely crystalline hafnia", "design": {"dopant": "Te", "codopant": "La", "share": 25}, "added_cations_1e14_per_cm2": {"La": 1.81, "Te": 5.44}, "method": "Learned potentials made this structure. NEP89 quenched the two films, and PET-MAD relaxed them, and then, with every mass set to 25 u, melted the middle of the stack at 5000 K, held it at 3200 K for 4.5 ps, cooled it to 1400 K in 9 ps and then to 100 K, and relaxed it. r²SCAN at 500 eV (PAW, Γ point, dipole correction) then relaxed it for up to 12 steps, towards 0.12 eV/Å. Atoms tagged 0 stayed where the potentials put them, and those tagged 2 moved as one body. The undoped stacks' and crystalline oxides' values were calculated beforehand in the DFT code, with the same PAW files. A threshold shift is the vacuum step of a blank, which is the same stack with a layer of HfO₂, less this stack's.", "check_against_measurements": "This method missed its check: for six elements, differences between mean shifts were 0.32 V off, where 0.25 was allowed and predicting no change gives 0.44. That supports a large change's direction, and not its size. The other quantities are unchecked. No measured shift was compared for Te.", "limits": "There is no silicon channel, gate metal or fixed charge, and the layer was put at the interface by hand. The potentials have no explicit long-range electrostatics. PET-MAD's energies favour large dipoles more than r²SCAN's do, so it probably exaggerates differences between layers. The slab's free faces can set its gap. The melt's height is fixed by an assumed volume for each oxide, which the added thickness mostly repeats.", "note": "This is one small glass. Its step scatters from glass to glass by 0.6 to 1.2 V, depending on the layer, so only the mean of many is a prediction. A state's shares are as the DFT code divides it among the atoms, and another division would give other shares.", "zero_of_the_shifts": "The blank only adds HfO₂ to HfO₂, which should shift nothing, yet its vacuum step lies 0.26 ± 0.05 V from that of the stack with no layer, for an unknown cause. So the zero of these shifts is unsure by about that much, and those from the blank were mostly more negative than the measured ones.", "threshold_shift_of_all_cells_V": {"mean": -0.716, "standard_error": 0.081, "cells": 128, "mean_from_the_stack_with_no_layer": -0.451}, "r2SCAN": {"vacuum_step_hafnia_less_silica_eV": -1.175, "slab_gap_eV": 2.949, "highest_filled_state_shares": {"Si": 0.0, "O": 0.93, "Hf": 0.07, "La": 0.0, "Te": 0.0}, "lowest_empty_state_shares": {"Si": 0.01, "O": 0.45, "Hf": 0.01, "La": 0.01, "Te": 0.52}, "threshold_shift_V": -0.22, "largest_force_left_eV_per_angstrom": 0.07, "dopants": {"La": {"effective_coordination_number": 4.88, "oxygen_bond_angstrom": 2.399, "share_of_its_oxygens_on_Si": 0.45, "share_of_its_oxygens_on_Hf": 0.36}, "Te": {"effective_coordination_number": 3.1, "oxygen_bond_angstrom": 1.913, "share_of_its_oxygens_on_Si": 0.25, "share_of_its_oxygens_on_Hf": 0.31}}, "Si_O_Si_bridges": 43, "oxygens_on_one_Si": 10, "O_O_bonds": 0}, "structure_from_the_learned_potentials": {"cell_angstrom": [10.5, 10.5, 30.0], "elements": "Si O O Si O O O O O O O O O O Si O O O O Si O Si O Si O O O Si O O Si O Si Si O O O O O Si O O Si Si Si Si Si O O O O O O Si Si O O O Si Si Si Si O O O O O O Si Si O O O O Hf O O Hf Hf O O Hf O O O O O Hf Hf O O Hf Hf O O Hf O O O O O Hf O O O Hf Hf Hf O O Hf O O O Hf O O O O O O O O Hf O Hf Hf Hf Hf O O O O O O O O Hf Hf Hf Hf O O O La O Te O O O O Te O O O Te Te Te O O O O O Te La O O", "tags": "10011111001101001000000010101101100110010001010000011001001111001111100122122122222111111222112121112121222112121222112211221121211122121222111111111111111111111111111", "positions_angstrom": [[5.922, 5.599, 9.892], [6.033, 1.217, 6.354], [3.886, 8.082, 8.67], [3.804, 4.552, 14.19], [7.492, 2.008, 11.187], [10.011, 6.644, 11.264], [10.4, 1.089, 9.248], [6.198, 4.091, 10.424], [4.447, 2.524, 8.081], [1.002, 2.716, 5.317], [5.863, 1.399, 15.658], [6.486, 10.256, 12.321], [8.086, 0.843, 8.04], [1.337, 7.764, 9.698], [3.244, 1.565, 8.61], [6.092, 9.52, 7.886], [3.431, 5.548, 15.411], [9.304, 9.105, 8.089], [6.905, 5.936, 6.083], [1.547, 9.244, 5.921], [5.449, 5.414, 8.333], [9.769, 4.477, 8.55], [0.288, 3.91, 7.45], [2.596, 6.413, 6.044], [7.973, 6.726, 13.002], [10.462, 9.365, 5.642], [8.492, 10.184, 10.439], [6.982, 0.121, 7.056], [4.298, 5.538, 13.019], [4.652, 6.3, 10.61], [2.14, 1.703, 5.932], [8.488, 4.472, 11.666], [3.928, 6.729, 11.983], [4.805, 9.402, 8.857], [7.857, 9.764, 5.988], [8.494, 3.558, 9.179], [2.291, 6.807, 11.884], [8.753, 5.523, 7.86], [1.642, 5.239, 5.446], [5.612, 2.987, 16.019], [5.622, 3.816, 6.181], [9.032, 7.354, 6.025], [8.516, 5.862, 6.296], [7.786, 0.479, 11.663], [4.952, 2.414, 6.53], [0.744, 2.29, 10.106], [9.152, 8.893, 6.454], [4.192, 6.049, 6.024], [2.104, 0.169, 5.38], [2.278, 7.878, 5.339], [9.487, 4.816, 5.435], [2.406, 1.989, 9.94], [1.193, 4.343, 16.171], [5.515, 5.344, 6.697], [2.284, 7.912, 8.421], [5.222, 9.434, 10.385], [2.138, 6.531, 7.599], [2.01, 1.713, 7.568], [9.168, 0.051, 8.97], [0.927, 7.563, 11.248], [8.47, 6.122, 11.564], [7.701, 3.491, 10.579], [3.814, 0.082, 8.448], [1.738, 9.137, 7.525], [0.327, 3.89, 9.779], [8.803, 0.694, 12.974], [7.317, 6.414, 10.39], [6.746, 9.239, 15.151], [4.983, 9.646, 11.974], [0.465, 4.179, 5.86], [3.65, 2.209, 5.582], [4.651, 8.096, 12.591], [7.226, 10.086, 24.616], [1.978, 3.075, 24.634], [7.527, 8.375, 20.609], [1.978, 10.08, 24.622], [4.422, 6.572, 24.683], [5.01, 10.023, 19.222], [5.85, 3.076, 23.142], [9.666, 3.079, 24.68], [7.226, 3.083, 24.61], [0.605, 10.081, 23.15], [9.667, 6.583, 24.674], [10.406, 2.684, 14.367], [5.998, 10.073, 21.035], [3.611, 0.974, 19.488], [2.135, 3.066, 18.374], [4.664, 2.799, 19.442], [10.22, 6.53, 18.962], [1.978, 6.583, 24.632], [4.422, 3.07, 24.678], [0.608, 3.082, 23.159], [2.205, 4.773, 20.57], [9.098, 6.873, 17.229], [9.991, 4.83, 22.864], [7.539, 1.302, 20.579], [2.014, 8.328, 22.67], [8.5, 10.079, 20.299], [6.246, 8.268, 19.076], [4.543, 3.304, 17.215], [7.262, 8.33, 22.665], [1.923, 8.209, 20.528], [9.989, 8.332, 22.858], [3.651, 8.608, 19.533], [2.017, 4.833, 22.677], [8.52, 8.331, 24.247], [3.27, 1.323, 24.255], [7.653, 4.769, 20.466], [6.157, 6.543, 21.064], [7.264, 4.838, 22.661], [1.868, 1.487, 20.552], [4.421, 10.073, 24.68], [9.046, 4.707, 18.726], [9.667, 10.081, 24.673], [8.517, 1.33, 24.244], [7.261, 1.331, 22.658], [0.834, 3.188, 21.034], [1.272, 10.084, 21.077], [9.99, 1.334, 22.86], [4.734, 1.324, 22.859], [3.314, 3.011, 20.903], [8.532, 2.967, 20.555], [4.74, 4.827, 22.867], [3.27, 8.322, 24.256], [6.501, 5.278, 18.793], [4.803, 6.707, 19.511], [8.518, 4.83, 24.247], [2.981, 4.914, 17.371], [5.852, 10.076, 23.148], [3.284, 6.542, 20.836], [6.035, 3.214, 20.892], [1.51, 1.135, 16.414], [2.014, 1.335, 22.67], [4.738, 8.324, 22.865], [4.098, 6.648, 17.56], [7.227, 6.582, 24.626], [0.495, 1.984, 11.649], [0.608, 6.581, 23.155], [5.856, 6.577, 23.152], [3.273, 4.824, 24.26], [7.8, 5.237, 17.278], [0.758, 6.459, 20.986], [3.934, 4.747, 19.246], [1.491, 5.531, 18.655], [4.697, 7.873, 15.652], [0.689, 8.232, 18.978], [8.509, 2.165, 14.187], [5.006, 3.562, 14.616], [9.167, 5.215, 15.121], [8.644, 1.126, 15.692], [0.714, 8.948, 11.974], [0.709, 4.455, 14.375], [8.661, 6.722, 20.321], [5.125, 9.836, 17.183], [7.067, 3.601, 16.343], [1.14, 9.678, 16.331], [8.532, 7.031, 14.887], [0.55, 2.321, 17.65], [6.892, 6.497, 15.679], [6.2, 1.342, 19.005], [2.763, 9.163, 15.556], [0.488, 1.082, 19.035], [2.462, 3.668, 13.813], [6.872, 10.487, 16.522], [1.491, 0.35, 12.888], [0.246, 9.818, 14.732], [3.76, 0.043, 12.412]]}, "structure_after_r2SCAN": {"cell_angstrom": [10.5, 10.5, 30.0], "elements": "Si O O Si O O O O O O O O O O Si O O O O Si O Si O Si O O O Si O O Si O Si Si O O O O O Si O O Si Si Si Si Si O O O O O O Si Si O O O Si Si Si Si O O O O O O Si Si O O O O Hf O O Hf Hf O O Hf O O O O O Hf Hf O O Hf Hf O O Hf O O O O O Hf O O O Hf Hf Hf O O Hf O O O Hf O O O O O O O O Hf O Hf Hf Hf Hf O O O O O O O O Hf Hf Hf Hf O O O La O Te O O O O Te O O O Te Te Te O O O O O Te La O O", "tags": "10011111001101001000000010101101100110010001010000011001001111001111100122122122222111111222112121112121222112121222112211221121211122121222111111111111111111111111111", "positions_angstrom": [[5.963, 5.6, 9.877], [6.033, 1.217, 6.354], [3.886, 8.082, 8.67], [3.883, 4.438, 14.045], [7.507, 1.998, 11.178], [10.064, 6.617, 11.28], [10.399, 1.105, 9.238], [6.213, 4.092, 10.425], [4.447, 2.524, 8.081], [1.002, 2.716, 5.317], [5.932, 1.282, 15.531], [6.517, 10.238, 12.312], [8.086, 0.843, 8.04], [1.346, 7.751, 9.694], [3.244, 1.565, 8.61], [6.092, 9.52, 7.886], [3.59, 5.415, 15.298], [9.304, 9.105, 8.089], [6.905, 5.936, 6.083], [1.547, 9.244, 5.921], [5.449, 5.414, 8.333], [9.769, 4.477, 8.55], [0.288, 3.91, 7.45], [2.596, 6.413, 6.044], [7.984, 6.734, 12.951], [10.462, 9.365, 5.642], [8.505, 10.172, 10.424], [6.982, 0.121, 7.056], [4.368, 5.475, 12.912], [4.708, 6.346, 10.566], [2.14, 1.703, 5.932], [8.515, 4.461, 11.651], [3.975, 6.712, 11.945], [4.805, 9.402, 8.857], [7.857, 9.764, 5.988], [8.498, 3.547, 9.167], [2.341, 6.796, 11.871], [8.753, 5.523, 7.86], [1.642, 5.239, 5.446], [5.656, 2.871, 15.855], [5.622, 3.816, 6.181], [9.032, 7.354, 6.025], [8.516, 5.862, 6.296], [7.812, 0.468, 11.652], [4.952, 2.414, 6.53], [0.744, 2.304, 10.103], [9.152, 8.893, 6.454], [4.192, 6.049, 6.024], [2.104, 0.169, 5.38], [2.278, 7.878, 5.339], [9.487, 4.816, 5.435], [2.406, 2.001, 9.935], [1.251, 4.383, 15.978], [5.515, 5.344, 6.697], [2.284, 7.912, 8.421], [5.218, 9.438, 10.385], [2.138, 6.531, 7.599], [2.01, 1.713, 7.568], [9.176, 0.055, 8.964], [0.966, 7.548, 11.249], [8.508, 6.111, 11.54], [7.716, 3.485, 10.576], [3.814, 0.082, 8.448], [1.738, 9.137, 7.525], [0.329, 3.908, 9.78], [8.848, 0.67, 12.941], [7.374, 6.394, 10.345], [6.846, 9.126, 15.08], [5.015, 9.631, 11.979], [0.465, 4.179, 5.86], [3.65, 2.209, 5.582], [4.695, 8.069, 12.588], [7.165, 9.986, 24.466], [1.918, 2.975, 24.483], [7.489, 8.284, 20.465], [1.918, 9.98, 24.471], [4.361, 6.472, 24.532], [4.971, 9.923, 19.066], [5.79, 2.975, 22.992], [9.605, 2.979, 24.529], [7.165, 2.982, 24.459], [0.545, 9.98, 23.0], [9.607, 6.482, 24.523], [10.473, 2.657, 14.287], [5.949, 9.979, 20.881], [3.569, 0.856, 19.354], [2.23, 2.943, 18.11], [4.613, 2.689, 19.264], [10.204, 6.391, 18.843], [1.917, 6.482, 24.482], [4.361, 2.97, 24.527], [0.547, 2.981, 23.008], [2.181, 4.674, 20.43], [9.094, 6.753, 17.106], [9.93, 4.73, 22.714], [7.476, 1.215, 20.434], [1.954, 8.228, 22.52], [8.445, 9.993, 20.146], [6.212, 8.166, 18.936], [4.6, 3.226, 17.048], [7.202, 8.229, 22.515], [1.881, 8.117, 20.382], [9.928, 8.231, 22.708], [3.615, 8.525, 19.417], [1.957, 4.732, 22.527], [8.46, 8.23, 24.097], [3.209, 1.222, 24.105], [7.598, 4.673, 20.334], [6.112, 6.436, 20.922], [7.203, 4.738, 22.51], [1.823, 1.376, 20.399], [4.36, 9.972, 24.53], [9.012, 4.589, 18.606], [9.606, 9.98, 24.522], [8.456, 1.23, 24.094], [7.2, 1.231, 22.508], [0.796, 3.08, 20.86], [1.198, 9.982, 20.917], [9.929, 1.233, 22.71], [4.674, 1.223, 22.708], [3.262, 2.904, 20.728], [8.473, 2.872, 20.445], [4.679, 4.726, 22.717], [3.209, 8.222, 24.105], [6.468, 5.193, 18.642], [4.762, 6.616, 19.377], [8.457, 4.73, 24.097], [3.002, 4.833, 17.213], [5.791, 9.976, 22.997], [3.236, 6.449, 20.695], [5.972, 3.106, 20.729], [1.603, 0.992, 16.215], [1.953, 1.235, 22.52], [4.677, 8.224, 22.714], [4.045, 6.596, 17.44], [7.167, 6.481, 24.476], [0.5, 1.996, 11.646], [0.548, 6.481, 23.005], [5.796, 6.476, 23.002], [3.212, 4.723, 24.11], [7.782, 5.123, 17.16], [0.708, 6.355, 20.837], [3.921, 4.654, 19.105], [1.46, 5.371, 18.523], [4.76, 7.752, 15.509], [0.679, 8.091, 18.815], [8.582, 2.144, 14.144], [5.073, 3.412, 14.428], [9.267, 5.161, 14.938], [8.739, 1.1, 15.636], [0.775, 8.945, 11.952], [0.757, 4.426, 14.186], [8.613, 6.627, 20.178], [5.176, 9.741, 17.037], [7.111, 3.498, 16.179], [1.187, 9.541, 16.256], [8.595, 6.974, 14.824], [0.652, 2.214, 17.4], [6.95, 6.384, 15.564], [6.162, 1.242, 18.835], [2.79, 8.974, 15.506], [0.534, 0.999, 18.789], [2.514, 3.603, 13.684], [6.92, 10.39, 16.428], [1.523, 0.35, 12.874], [0.288, 9.62, 14.672], [3.794, 0.017, 12.442]]}, "run_times": ["melt and quench of 2 cells with the learned potential PET-MAD, 64 runs (167 atoms): 2,096 to 5,328 s each on 4 vCPUs (AMD EPYC, Intel Xeon).", "r²SCAN relaxation, 128 runs (167 atoms): 142 to 1,165 s each on 16 vCPUs (AMD EPYC, Intel Xeon).", "HSE06 single point, 4 runs (167 atoms): 651 to 1,505 s each on 16 vCPUs (AMD EPYC, Intel Xeon)."]}